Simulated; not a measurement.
{"formula": "Sc4Ni3Ir", "space_group": "Pmmm", "property": "relaxed structure and formation energy", "method": {"name": "r²SCAN", "program": "dft", "known_error": "On alloys and other crystals with few anions or none in our tests, it missed measured formation enthalpies by 0.05 eV per atom and volumes by 1.5% on average. Its competing phases and elements may have used any of our builds. Put on one zero, their energies agreed within 0.13 meV per atom in nine of ten, but about one magnetic run in fifty ended in another state."}, "notes": ["A learned potential took the relaxation's first steps, and DFT finished it. No distortion of lower symmetry was looked for, except any that an order of spins or orbitals brings, so the crystal may be unstable against one.", "The values with spin–orbit coupling rest on a further run, with no atom moved. All the others leave it out.", "The hull is built from a list of measured and predicted phases of these elements, in the same method. Most of those were relaxed by a learned potential and then loosely by DFT, which in a few left the potential's cell as it was.", "In our tests the cohesive energies of 22 transition metals missed by 0.4 eV per atom on average, and a compound carries its elements' errors in proportion.", "The states at the Fermi level are averaged over about 0.1 eV.", "A label such as Sc1 counts that element's sites, in the structure's order.", "The formation energy is relative to hcp Sc (ferromagnetic in r²SCAN, unlike the real metal; the moments lower that metal by about 40 meV per Sc atom), ferromagnetic fcc Ni and fcc Ir.", "Our list of phases has no other structure of this formula, so none was compared."], "values": {"formation_energy_eV_per_atom": -0.637, "energy_above_hull_meV_per_atom": 9, "cohesive_energy_eV_per_atom": 5.29, "band_gap_eV": 0.0, "states_at_fermi_level_per_eV_per_atom": 0.59, "unenhanced_sommerfeld_coefficient_mJ_per_K2_per_mol_of_atoms": 1.38, "density_g_per_cm3": 7.16, "volume_Å3_per_atom": 15.89, "magnetic_order": "none", "formation_energy_with_spin_orbit_eV_per_atom": -0.632, "band_gap_with_spin_orbit_eV": 0.0, "states_at_fermi_level_with_spin_orbit_per_eV_per_atom": 0.59, "dimensions_of_bonding": 3, "is_polar": false, "nearest_neighbours_Å": {"Sc–Ni": 2.72, "Sc–Ir": 2.74}, "neighbours": {"Sc1": "8 Ni (4 at 2.74 and 4 at 2.75 Å) and 6 Sc (2 at 3.14 and 4 at 3.16 Å)", "Sc2": "4 Ni at 2.74 Å, 4 Ir at 2.74 Å and 6 Sc (2 at 3.14 and 4 at 3.21 Å)", "Sc3": "6 Ni (2 at 2.72 and 4 at 2.75 Å), 2 Ir at 2.77 Å and 6 Sc (2 at 3.14, 2 at 3.16 and 2 at 3.21 Å)", "Ni1": "8 Sc (4 at 2.72 and 4 at 2.74 Å) and 6 Ni (2 at 3.14 and 4 at 3.19 Å)", "Ni2": "8 Sc (2 at 2.74 and 6 at 2.75 Å), 4 Ni (2 at 3.14 and 2 at 3.19 Å) and 2 Ir at 3.18 Å", "Ir": "8 Sc (4 at 2.74 and 4 at 2.77 Å), 2 Ir at 3.14 Å and 4 Ni at 3.18 Å"}, "lowest_mixture_of_other_formulas": [{"formula": "ScNi", "space_group": "Pm-3m", "share_of_atoms": 0.5, "formation_energy_eV_per_atom": -0.466, "structure_is_from": "the Materials Project"}, {"formula": "Sc2NiIr", "space_group": "Fm-3m", "share_of_atoms": 0.5, "formation_energy_eV_per_atom": -0.826, "structure_is_from": "the Materials Project"}], "energy_above_that_mixture_meV_per_atom": 9}, "structure": {"cell": {"a": 3.137, "b": 4.505, "c": 8.996}, "sites": [["Sc", "1a", 0, 0, 0], ["Sc", "1c", 0, 0, 0.5], ["Sc", "2r", 0, 0.5, 0.2464], ["Ni", "1f", 0.5, 0.5, 0], ["Ni", "2s", 0.5, 0, 0.2507], ["Ir", "1h", 0.5, 0.5, 0.5]], "relaxed_in": "r²SCAN", "before_relaxation": {"source": "a calculated one from the Alexandria database", "space_group": "Pmmm", "cell": {"a": 3.124, "b": 4.562, "c": 9.109}, "sites": [["Sc", "1a", 0, 0, 0], ["Sc", "1c", 0, 0, 0.5], ["Sc", "2r", 0, 0.5, 0.2469], ["Ni", "1f", 0.5, 0.5, 0], ["Ni", "2s", 0.5, 0, 0.2503], ["Ir", "1h", 0.5, 0.5, 0.5]]}}, "notes_on_the_results": {"notes": ["The relaxed crystal is itself among the listed phases, one from Alexandria.", "No lower state came from starting with parallel or opposed spins. The first, coarse run had moments, which died in the relaxation."]}, "run_times": {"relaxation_and_ground_state": ["The learned potential PET-OMat, first guess at the structure, which DFT may not use (8 atoms): 10 s on 4 vCPUs (AMD EPYC).", "r²SCAN single point, 9 runs (8 atoms): from 8 s (252 k-points, light settings) to 33 s (252 k-points, spin-polarised, light settings) on 4 vCPUs, summing to 2.8 min.", "r²SCAN single point, 4 runs (16 atoms, spin-polarised, light settings): from 15 s (126 k-points) to 25 s (120 k-points) on 16 vCPUs (AMD EPYC), summing to 75 s.", "r²SCAN relaxation, 2 runs (8 atoms, 288 k-points, spin-polarised, 5 steps): 17 to 19 s each on 16 vCPUs (AMD EPYC).", "r²SCAN single point with band energies (8 atoms, 324 k-points, bands at 296 k-points): 10 s on 16 vCPUs (AMD EPYC).", "r²SCAN single point with density of states (8 atoms, 180 k-points, 1,440-point k-mesh for the density of states): 10 s on 16 vCPUs (AMD EPYC).", "r²SCAN+SOC single point with density of states (8 atoms, 180 k-points, 1,440-point k-mesh for the density of states): 35 s on 16 vCPUs (AMD EPYC).", "Together these used 56 vCPU-minutes."]}}